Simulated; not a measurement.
{"formula": "NaBr", "space_group": "Fm-3m", "property": "the electronic and static permittivities, Born charges and optical vibrations at Γ", "method": {"name": "the dielectric response, starting from the crystal as relaxed in PBE0", "program": "our DFT code", "run_in": "PBE0", "as_run": ["Our DFT code calculated the response to a field and the vibrations at Γ by perturbation theory in PBE0, for the relaxed crystal."], "by_quantity": ["birefringence: PBE0, of the electrons alone, at long wavelengths; in size", "refractive index: PBE0, of the electrons alone, at long wavelengths"], "in_general": "Perturbation theory gives the electronic permittivity and, except in most magnets, the Born charges. Where it can't take the ground state's functional, another stands in. Harmonic vibrations give the ions' part. Against measurements, r²SCAN's electronic permittivity was typically 5% off (HSE06's 2%), at worst 31% high or 66% low, and the top frequency 3%. Across 120 crystals, r²SCAN's static permittivity was typically 4% off below 20, and 21% above. Our DFT code gives the electrons' response and force constants. A repeat uses VASP. Our own scripts take slopes where runs give only forces or Berry phases, impose symmetry and sum rules, find the modes, and apply Gonze and Lee's formulas."}, "notes": ["Our DFT code calculated the response to a field and the vibrations at Γ by perturbation theory in PBE0, for the relaxed crystal."], "values": {"electronic_permittivity": 2.69, "static_permittivity": 6.7, "refractive_index": 1.639, "birefringence": 0, "lowest_optical_vibration_at_Γ_in_cm⁻¹": 128, "highest_vibration_at_Γ_without_the_longitudinal_shift_in_cm⁻¹": 128, "highest_vibration_at_Γ_with_the_longitudinal_shift_in_cm⁻¹": 202}, "structure": {"cell": {"a": 5.989}, "sites": [["Na", "4a", 0, 0, 0], ["Br", "4b", 0.5, 0.5, 0.5]], "relaxed_in": "PBE0", "starting_structure": "a measured one from the Crystallography Open Database"}, "notes_on_the_results": {"notes": ["Electronic permittivity ε∞, with the ions held: 2.69. Well below the gap and above the vibrations, the mean gives a refractive index of 1.639.", "Born charges in e, as means over directions: Na +1.13, Br −1.13.", "Static permittivity, with the ions free and the cell held: 6.74. The ions' part comes from the vibration at 128 cm⁻¹, whose kinetic energy is 78% Na and 22% Br.", "Optical vibrations at Γ, without the longitudinal shift, in cm⁻¹: 128* (×3). Those marked * are infrared-active. With the field that a long polar wave brings, the highest frequency in any direction is 202 cm⁻¹."]}, "run_times": {"this_calculation": ["Our DFT code, PBE0 DFPT Γ-point phonons with their ground state (2 atoms, 6×6×6 k-mesh): 13 s on 16 vCPUs (Intel Xeon).", "Our DFT code, PBE0 single point (2 atoms, 4×4×4 k-mesh): 2 s on 16 vCPUs (Intel Xeon).", "Our DFT code, PBE0 DFPT permittivity and Born charges with their ground state, 2 runs (2 atoms): 4 s (4×4×4 k-mesh) and 7 s (6×6×6 k-mesh) on 16 vCPUs (Intel Xeon).", "Together these used 6.9 vCPU-minutes."]}}